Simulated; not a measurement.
{"formula": "TlYGeCl6", "space_group": "P312", "property": "spin–orbit splittings at the band edges", "method": {"name": "r²SCAN with spin–orbit coupling", "program": "dft", "known_error": "In our tests on 11 semiconductors with no atom heavier than tellurium, r²SCAN's split-off energies were typically 5% under the measured ones (in Carrier and Wei, arXiv:cond-mat/0403409), while its gaps are usually too narrow, and its spin splittings have had only one test against measurement (Sakano et al., arXiv:1205.3005)."}, "notes": ["The bands, and so the gap, were made self-consistent with spin–orbit coupling, with no atom moved.", "The remaining notes are on the crystal's structure and ground state.", "The gap of a halide in r²SCAN+rVV10 is typically 25 to 35% too narrow, by our tests.", "With spin–orbit coupling a gap in r²SCAN+rVV10 is usually too narrow, so it needn't be nearer the real one than the gap without."], "structure": {"cell": {"a": 6.925, "c": 6.597}, "sites": [["Tl", "1a", 0, 0, 0], ["Y", "1d", "1/3", "2/3", 0.5], ["Ge", "1f", "2/3", "1/3", 0.5], ["Cl", "6l", 0.002, 0.376, 0.2712]], "relaxed_in": "r²SCAN+rVV10", "starting_structure": "a calculated one from the Alexandria database"}, "values": {"r²SCAN_gap_without_the_coupling_eV": 3.99, "r²SCAN_gap_with_the_coupling_eV": 3.78, "valence_top_at": "Γ", "conduction_bottom_at": "K", "valence_spin_splitting_meV": 0, "valence_spin_splitting_coefficient_α_eV_Å": 0.07, "conduction_spin_splitting_meV": 30}, "ground_state": {"method": "r²SCAN+rVV10", "program": "dft", "energy_above_hull_meV_per_atom": 53, "magnetic_order": "none"}, "notes_on_the_results": {"notes": ["Without the coupling, neither edge is a threefold level that lies clear of the other bands, so no split-off energy is given.", "Spins at the valence edge: the band's two branches lie within 1 meV of each other. Near Γ they part by 2αk, with a linear coefficient α of 0.07 eV Å along [0 0 1] and under 0.05 across it. The spins point towards the point or away from it, in a radial pattern, one way where k lies along [0 0 1] and the other way where it lies across that. Their component along any one axis makes up at most 52% of their squared length, with each direction of k weighted by its splitting squared. Rashba's pattern makes up 0% of the spins' squared length, with the same weights.", "Spins at the conduction edge: the band's two branches lie 30 meV apart, with their spins along [0 0 1]. The edge is a valley away from the k-points at which time reversal makes them meet, so it has no linear coefficient. Of such points the band comes nearest to the edge at A, 38 meV higher, near which its branches part by 2αk, with α of 0.79 eV Å along [0 0 1] and next to nothing across it."]}, "run_times": {"this_property": ["r²SCAN single point, 2 runs (9 atoms): 8 s (4×4×4 k-mesh) and 12 s (150 k-points) on 4 vCPUs.", "r²SCAN single point with band energies, 3 runs (9 atoms, 4×4×4 k-mesh): from 9 s (bands at 10 k-points) to 27 s (bands at 49 k-points) on 4 vCPUs (Intel Xeon), summing to 48 s.", "r²SCAN+SOC single point with band energies (9 atoms, 4×4×4 k-mesh, with a search for the band edges over many further k-points): 18 s on 16 vCPUs (AMD EPYC).", "Together these used 9.3 vCPU-minutes."]}}